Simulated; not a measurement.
{"property": "formation energy and charge levels of a defect in a 2D semiconductor or insulator", "host": "monolayer phosphorene (black phosphorus)", "formula": "P", "defect": "Ag on a site of P", "symbol": "Ag_P", "series": ["Atoms on a site of P, in monolayer phosphorene, with what is put in changing", "Monolayers with Ag on the site of an atom, with the host changing"], "method": "Plane-wave PAW DFT in our DFT code, on a free-standing monolayer that repeats only in its plane, with no symmetry and no vibrations. r²SCAN+rVV10 made 88 rough relaxations in a cell of 48 sites at one k-point, from different sites, remade bonds, random moves and net spins, and from the lowest neutral shapes among 120 relaxations in a learned potential. The search had no starts from the learned potential PET-MAD. In 3,051 other cases its starts gave a neutral form over 0.1 eV (4% of a typical gap) below the other first starts' in 1.0%, and such a form of another defect in 2.4%. That test covered only neutral states. r²SCAN+rVV10 relaxed the lowest few at each charge in the main cell of 144 sites at Γ, and HSE06, which has no dispersion here, relaxed the lowest few of those, and each charge's shape at the next. r²SCAN+rVV10 also tried HSE06's lowest. rev-vdW-DF2 relaxed only r²SCAN+rVV10's lowest, or failing that HSE06's. Each of these three functionals has its own lattice, which is held. Forces were brought under 0.025 eV/Å. The charges from −2 to +2 were tried. The screened hybrid is a single point on HSE06's structure. It is r²SCAN with a share of exact exchange that follows the sheet's calculated screening, from 7% at short range to 100% at long range. Spin–orbit coupling is only in the values that name it, which are single points with any moment along the normal. Each listed charge's lowest state in the main cell was tested by our DFT code's search for lower electronic states. A charged cell is corrected to a lone defect by our own form of the dielectric-slab correction (after Komsa and others, Phys. Rev. X 4, 031044), with r²SCAN+rVV10's static polarisabilities and the far atoms' potentials.", "lab_check_and_known_error": "This kind missed its lab check for levels, sites and ionisation energies, and passed it for the type of doping. The levels were measured by tunnelling in Mo and W dichalcogenides on substrates, while these sheets are free, and are themselves uncertain by 0.1 to 0.35 eV. With spin–orbit shifts added, HSE06's one-electron levels missed 21 measured depths by 0.30 eV on average (14% of the gap, against a mark of 10%), mostly by being shallower, and ordered 87% of clearly different pairs rightly. Its charge transition levels missed 12 by 0.29 eV (15%), the screened hybrid's by 0.27 (14%), and both ordered only 55% rightly. HSE06 had the measured type of doping in 24 of 26 cases, and the site, shape or spin in 10 of 14, some of them measured on thicker crystals, and two hosts' ionisation energies missed by 3% on average. Before doubtful measurements were set aside those were 25 of 29, 10 of 15 and, for three hosts, 6%. No formation energy was checked against a measurement. In r²SCAN+rVV10, and mostly in Mo and W dichalcogenides, a cell about twice as large moved formation energies and levels by 0.02 eV on average (under 1% of the mean energy or gap), though a shallow carrier's can move by 0.2. In that functional VASP repeated 49 formation energies to 0.02 eV on average (0.7% of their mean size), and 99 levels to under 0.01 eV (0.3% of the gap). In 59 cases from across this kind, a search with three times the starts found an HSE06 state that was over 0.1 eV lower (4% of a typical gap) at 10 of 195 charges, by up to 0.85 eV, though at none in a Mo or W dichalcogenide.", "definitions": "A defect counts as named while its guests stay near their sites and no other atom leaves its own by most of a bond. Other defects of the same atoms, such as swaps, weren't searched in full. Charge transition levels are thermodynamic, between the lowest shapes and spins found at each charge, and include the weakly screened energy of charging a sheet in vacuum. Of the band gaps, only the screened hybrid's and G₀W₀'s have that energy too, so a level just beyond another method's edge (a negative depth) can be inside a free sheet's gap. The screened hybrid's depths can be a few tenths of an eV too large, as its gap is mostly wider than G₀W₀'s and lacks spin–orbit coupling. A substrate or a dielectric would narrow the gap, and make donors and acceptors shallower. A carrier spreads over the cell if its mean weight on the outer half of the atoms is over 60% of that on all. A charge that is only such a carrier isn't counted, and a method that doesn't hold a charge has no value for its levels. A defect that is positive at mid-gap acts as a donor, and one that is negative as an acceptor, while a neutral one may still be a deep trap. There two charges are given where a level lies within 0.1 eV, and a neutral defect's spread carrier counts as given up. The screening length is 2π times the in-plane polarisability. One-electron levels are Kohn–Sham eigenvalues above that method's valence band, aligned by the far atoms with no charge correction. They're among the ten bands on either side of the last filled one, less those that spread over the cell. Without spin or spin–orbit coupling each holds two electrons. HSE06's solid reservoirs have r²SCAN+rVV10's cells, which are scaled to its own minimum unless they hold layers, chains or molecules. In a limit that is rich in one of the host's elements, the monolayer sets the other's, and no further compound is considered. A method in which the monolayer is unstable against its elements has no such limits. Heights count from the bent sheet, and nearest atoms are in Å from the defect's middle, with z along the normal. Moments are Hirshfeld's. A small v is a vacancy.", "notes": ["Ag_P(0) is counted, in r²SCAN+rVV10 and the runs that start from it, with another shape. There: One Ag lies 0.59 Å inwards and 0.27 Å sideways from a site of P, with 5 P at 2.37, 2.42, 2.44, 2.78 and 2.98 Å. The sheet bends by 0.3 Å across the cell.", "At the charge +2, r²SCAN+rVV10 didn't hold a further hole at the defect.", "At the charge +1, r²SCAN+rVV10 didn't hold a further hole at the defect.", "In HSE06 the level to the charge -2 lies well inside the conduction band, and isn't listed."], "host_values": {"lattice_constants_Å": {"HSE06": [3.284, 4.583], "r²SCAN+rVV10": [3.288, 4.587], "rev-vdW-DF2": [3.309, 4.541]}, "bonds_in_HSE06_Å": {"P–P": [2.2, 2.23]}, "band_gap_eV": {"HSE06": 1.6, "screened hybrid": 2.15, "r²SCAN+rVV10": 1.03, "rev-vdW-DF2": 0.78, "r²SCAN+rVV10 with spin–orbit coupling": 1.03, "G₀W₀ from r²SCAN, on HSE06's structure": 2.18}, "valence_band_from_the_vacuum_eV": {"HSE06": -5.46, "screened hybrid": -5.76, "r²SCAN+rVV10": -5.2, "rev-vdW-DF2": -5.16, "r²SCAN+rVV10 with spin–orbit coupling": -5.2}, "static_screening_length_in_r²SCAN+rVV10_Å": 32.4}, "formation_energy_when_neutral_eV": {"caution": "Some of these results are doubtful; see the notes after them.", "from fcc Ag and black P": {"HSE06": 2.1, "r²SCAN+rVV10": 2.04, "rev-vdW-DF2": 1.81}, "with P from the monolayer itself": {"HSE06": 2.11, "r²SCAN+rVV10": 2.13, "rev-vdW-DF2": 1.92}, "notes_on_the_results": {"caution": ["At the charge 0, r²SCAN+rVV10 has another shape or spin than HSE06, and rev-vdW-DF2 starts from that. The defect bends or strains the whole cell, so its energies depend on the cell's size, and a substrate would change them."]}}, "charge_with_the_Fermi_level_at_mid_gap": {"HSE06": "0", "screened hybrid": "0", "r²SCAN+rVV10": "0", "rev-vdW-DF2": "0"}, "charges_stable_within_the_gap": {"HSE06": [0, -1], "screened hybrid": [0, -1]}, "charge_transition_levels": [{"transition": "(0/-1)", "caution": "Some of these results are doubtful; see the notes after them.", "from_the_vacuum_eV": {"HSE06": -4.39, "screened hybrid": -4.58, "r²SCAN+rVV10": -4.38, "rev-vdW-DF2": -4.39, "r²SCAN+rVV10 with spin–orbit coupling": -4.38}, "above_the_valence_band_eV": {"HSE06": 1.07, "screened hybrid": 1.18, "r²SCAN+rVV10": 0.81, "rev-vdW-DF2": 0.76, "r²SCAN+rVV10 with spin–orbit coupling": 0.82}, "below_the_conduction_band_eV": {"HSE06": 0.53, "screened hybrid": 0.97, "r²SCAN+rVV10": 0.22, "rev-vdW-DF2": 0.02, "r²SCAN+rVV10 with spin–orbit coupling": 0.22}, "notes_on_the_results": {"caution": ["At the charge 0, r²SCAN+rVV10 has another shape or spin than HSE06, and rev-vdW-DF2 starts from that."]}}], "agreement_of_the_methods": "HSE06, r²SCAN+rVV10 and rev-vdW-DF2 agree on the sign of the formation energy from the elements, and span 0.29 eV, or 14% of the largest. HSE06, screened hybrid, r²SCAN+rVV10 and rev-vdW-DF2 agree on its charge at mid-gap. From the vacuum, the 4 functionals' (0/-1) levels span 0.20 eV, or 13% of HSE06's gap.", "states": [{"charge": 0, "method": "HSE06", "net_spin_μB": 0, "structure": "One P lies 0.58 Å inwards and 0.87 Å sideways from a site of P, with 3 P at 2.20, 2.27 and 2.34 Å and 1 Ag at 2.70 Å. One Ag lies 0.79 Å outwards and 0.78 Å sideways from a site of P, with 3 P at 2.49, 2.66 and 2.70 Å. From it, that site's other neighbours are 1 P at 3.26 Å. Those two sites are 2.20 Å apart, in one plane of atoms. The sheet bends by 0.5 Å across the cell.", "Bader_charges_e": ["P -0.05", "Ag +0.30"], "one_electron_levels_in_the_gap_eV": {"HSE06": [], "r²SCAN+rVV10 with spin–orbit coupling": ["0.56 (×2): empty"]}, "nearest_atoms": ["P 0.72 0.27 0.23", "Ag -1.15 -0.96 1.74", "P 2.69 -0.71 0.33", "P 0.89 1.90 -1.34", "P -0.28 -1.08 -1.40", "P -2.45 1.16 1.53", "P -2.07 -3.31 0.93", "P -4.06 -0.25 1.22", "P 4.16 0.90 0.60", "P -2.31 1.77 -0.61", "P -2.12 -2.32 -1.07", "P 2.82 -1.51 -1.72", "P 2.61 4.09 0.98"], "next_states_found": [{"higher_by_eV": {"HSE06": 0.07}, "net_spin_μB": 0, "structure": "One Ag lies 0.59 Å inwards and 0.27 Å sideways from a site of P, with 5 P at 2.37, 2.42, 2.44, 2.70 and 3.00 Å. The sheet bends by 0.3 Å across the cell."}, {"higher_by_eV": {"HSE06": 0.09}, "net_spin_μB": 2, "structure": "One Ag lies 0.10 Å outwards and 0.30 Å sideways from a site of P, with 3 P at 2.50 (×2) and 2.52 Å. The sheet bends by 0.2 Å across the cell."}]}, {"charge": -1, "method": "HSE06", "net_spin_μB": 1, "structure": "One Ag lies 0.12 Å inwards and 0.19 Å sideways from a site of P, with 3 P at 2.45 (×2) and 2.46 Å. The sheet bends by 0.3 Å across the cell.", "largest_moments_μB": ["P 0.30", "Ag 0.16", "P 0.16", "P 0.07"], "Bader_charges_e": ["Ag +0.18"], "one_electron_levels_in_the_gap_eV": {"HSE06": ["0.28: up, filled, 86% on P, 14% on Ag", "0.40: up, filled, 88% on P, 12% on Ag", "0.42: down, filled, 88% on P, 12% on Ag", "1.28: down, empty, 85% on P, 15% on Ag"], "r²SCAN+rVV10 with spin–orbit coupling": ["0.25: filled", "0.34: filled", "0.42: filled", "0.86: empty"]}, "charge_correction_eV": 0.61, "nearest_atoms": ["Ag 0.00 0.00 0.87", "P -1.96 1.46 1.09", "P -0.26 -0.92 -1.38", "P 1.72 1.65 1.42", "P 1.55 2.34 -0.68", "P 3.21 0.10 1.08", "P 1.43 -2.95 0.87", "P -3.51 -0.03 0.81", "P -1.80 2.34 -0.92", "P 1.50 -2.23 -1.23"]}], "lowest_neutral_shapes_of_the_search": [{"method": "r²SCAN+rVV10, roughly, in the small cell", "above_the_lowest_eV": 0.0, "net_spin_μB": 0, "structure": "One Ag lies 0.59 Å inwards and 0.30 Å sideways from a site of P, with 5 P at 2.37, 2.44 (×2), 2.93 and 2.99 Å. The sheet bends by 0.3 Å across the cell."}, {"method": "r²SCAN+rVV10, roughly, in the small cell", "above_the_lowest_eV": 0.14, "net_spin_μB": 2, "structure": "One Ag lies 0.09 Å inwards and 0.14 Å sideways from a site of P, with 3 P at 2.47 (×2) and 2.49 Å. The sheet bends by 0.2 Å across the cell."}, {"method": "r²SCAN+rVV10, roughly, in the small cell", "above_the_lowest_eV": 0.32, "net_spin_μB": 0, "structure": "One P lies 0.66 Å inwards and 0.83 Å sideways from a site of P, with 3 P at 2.15, 2.26 and 2.32 Å and 1 Ag at 2.34 Å. One Ag lies 1.02 Å outwards and 1.16 Å sideways from a site of P, with 2 P at 2.34 Å. From it, that site's other neighbours are 1 P at 3.82 Å. Those two sites are 2.20 Å apart, in one plane of atoms. The sheet bends by 0.3 Å across the cell."}, {"method": "r²SCAN+rVV10, roughly, in the small cell", "above_the_lowest_eV": 0.33, "net_spin_μB": 0, "structure": "One P lies 0.64 Å inwards and 0.84 Å sideways from a site of P, with 3 P at 2.17, 2.27 and 2.35 Å and 1 Ag at 2.66 Å. One Ag lies 0.64 Å outwards and 0.79 Å sideways from a site of P, with 4 P at 2.49, 2.67 (×2) and 3.02 Å. From it, that site's other neighbours are 1 P at 3.15 Å. Those two sites are 2.20 Å apart, in one plane of atoms. The sheet bends by 0.4 Å across the cell."}], "run_times": ["r²SCAN+rVV10 single point in our DFT code (48 atoms): 12 s on 4 vCPUs (AMD EPYC).", "r²SCAN+rVV10 rough relaxations of the search, up to eight in turn, in our DFT code, 17 runs (48 atoms): 61 to 760 s each on 4 vCPUs (AMD EPYC 9755).", "relaxations with a learned potential, and not DFT (48 atoms): 3 s on one shared H100.", "r²SCAN+rVV10 single point in our DFT code, 5 runs (144 atoms): 32 to 135 s each on 16 vCPUs (AMD EPYC, AMD EPYC 9755, Intel Xeon 6975P-C).", "r²SCAN+rVV10 relaxation in our DFT code, 13 runs (144 atoms): 157 to 817 s each on 16 vCPUs (AMD EPYC 9755, Intel Xeon 6975P-C).", "HSE06 single point in our DFT code (144 atoms): 13 s on one H200.", "HSE06 relaxation in our DFT code, 12 runs (144 atoms): 16 to 34 s each on one H100.", "HSE06 search for a lower electronic state in our DFT code, 4 runs (144 atoms): 33 to 48 s each on one H100.", "r²SCAN+rVV10 search for a lower electronic state in our DFT code, 4 runs (144 atoms): 312 to 359 s each on 16 vCPUs (AMD EPYC 9755, Intel Xeon 6975P-C).", "screened hybrid single point in our DFT code (144 atoms): 35 s on one H200.", "screened hybrid single point with a search for a lower electronic state in our DFT code, 3 runs (144 atoms): 41 to 109 s each on one H100.", "rev-vdW-DF2 single point in our DFT code (144 atoms): 20 s on 16 vCPUs (AMD EPYC).", "rev-vdW-DF2 relaxation with a search for a lower electronic state in our DFT code, 3 runs (144 atoms): 158 to 384 s each on 16 vCPUs (AMD EPYC 9755, Intel Xeon 6975P-C).", "r²SCAN+rVV10 spin–orbit single point in our DFT code (144 atoms): 10 s on one H100.", "r²SCAN+rVV10 spin–orbit single point with a search for a lower electronic state in our DFT code, 3 runs (144 atoms): 18 to 38 s each on one H100."]}